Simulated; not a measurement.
{"title": "On bare wurtzite ZnO(10-10), one Zn atom takes 2 dmae", "sort": "removal by an acid", "process": "A model of a step in thermal atomic layer etching. Materials and reagents are varied systematically, so this pair needn't be a known or workable etch.", "surface": "bare wurtzite ZnO(10-10). The reacting atom is one of the top Zn atoms, chosen for its low coordination. It starts with 3 O as neighbours.", "notation": "Each energy is that of its equation's right side less the left, so it's negative where energy is released. What isn't in square brackets is a gas. dmae is 2-dimethylaminoethoxide.", "series": [{"series": "On oxides, a metal atom takes 2 dmae", "what_changes": "the surface", "here": "bare wurtzite ZnO(10-10)"}, {"series": "On bare wurtzite ZnO(10-10), one Zn atom takes 2 of an anionic ligand", "what_changes": "the ligand", "here": "dmae"}, {"series": "On bare wurtzite ZnO(10-10), one Zn atom takes one dmae after another", "what_changes": "their number", "here": 2}, {"series": "On oxides, a metal atom takes as many dmae as its valence", "what_changes": "the surface", "here": "bare wurtzite ZnO(10-10)"}], "method": {"slab": "The slab was cut from the bulk crystal, with 4 bilayers, of which the lowest 2 are held. Its back is bare and relaxed. For this record DFT relaxed all but the 64 held atoms of the slab's 128 (Zn₆₄O₆₄), in a periodic cell of 12.23 by 12.23 Å at 116° (1.34 nm²) that is 30 Å high.", "dft": "Plane-wave PAW DFT in our DFT code, with a cutoff of 570 eV (around which the plane waves fade out), the Γ point alone, Gaussian smearing of 0.02 eV and a dipole correction. Each gas is one molecule in a box, at the same cutoff. Structures were converged on r²SCAN+rVV10's own forces, to 0.03 eV/Å unless a doubt says otherwise, by our optimiser, in which a learned potential only chooses the next point. Each energy is then a single point with a search for lower electronic states, magnetic ones included. The values in HSE06-D3(BJ), rev-vdW-DF2, RPBE and ωB97M-V are such single points on r²SCAN+rVV10's structures, and not those methods' own minima or saddles. RPBE has no dispersion term, so can put a state that dispersion binds, as it does a large adsorbed molecule, far too high.", "search": "Each changed surface was searched with the potential PET-MAD-S 1.6, learned from r²SCAN without spin, with D3(BJ) added, in 432 to 720 relaxations from random starts, short hot dynamics, ligands placed anew, hops of anions and hops of protons. Only forms in which every ligand is whole and bonded to the reacting atom, and no other metal atom has moved by over 1.6 Å, were counted. Those counts include a deeper search, from new starts and with more moves of anions, for the surface with 1 dmae on its Zn atom and 1 H on its O atoms, the surface with 2 dmae on its Zn atom and 2 H on its O atoms and the surface without its Zn atom and with 2 H in its place. The vacancy was also searched without the limit on moves, which gained 0.1 eV at most. Molecules' shapes and spins were searched with the learned potential OrbMol-v2. DFT relaxed the lowest one or few of each, and its own lowest is given. A lower form may exist.", "crystal": "The bulk crystal is ZnO in the space group P6_3mc, relaxed in r²SCAN+rVV10, with a 7×7×4 mesh of k-points."}, "known_errors": ["This sort missed our check against whether acetylacetone etches oxide powders continuously, a little or not at all, which tests only an order. Over 9 cases, the energy of an atom's whole removal from one flat face in r²SCAN+rVV10 put 7 of 20 like pairs (35%) in the measured order, where the mark was 75% and chance gives 50%. So these energies alone don't tell which oxides an acid etches. No other acid was tested. Split afterwards, 4 of 6 pairs of one valence were right, but only 3 of the other 14. The likely reason is that these energies lack the entropy of the gas that is used up, and so favour a metal that takes more ligands.", "A search with twice the effort and another seed led DFT to a form of one of the changed surfaces over 0.1 eV lower in 11 of 46 repeated cases (by up to 1.33 eV). Those repeats were made without any deeper search. On halides, slabs with 1.5 to 2.1 times the atoms changed 12 cases' energies by 0.076 eV on average (2.1% of their mean size), and by at most 0.22. VASP, on the same structures and where it found the same total moments, changed 26 cases' energies by 0.035 eV on average (1.3% of their mean size), and by at most 0.18. A finer k-mesh changed 24 cases' energies by 0.007 eV on average (0.2% of their mean size), and by at most 0.08.", "With two or more ligands on the atom, one search alone can miss a far lower form. ", "Molecules and crystals passed our check of the changes between like cases, against measured or tabulated enthalpies, which include the vibrations that these energies lack. r²SCAN+rVV10's mean errors, with their shares of the enthalpies' mean size, were 0.17 eV (5%) for 19 sublimations of halides, 0.10 eV (9%) for 13 gaseous dimers and adducts, 0.31 eV (33%) for 9 gas reactions that each exchange two to four F for Cl (half of it from InF₃ alone) and 0.33 eV (35%) for 4 reactions that form gaseous acetylacetonates. In the first two groups its values mostly lie above the enthalpies. On r²SCAN+rVV10's structures the four shares were 4, 8, 50 and 52% in HSE06-D3(BJ); 11, 10, 39 and 46% in rev-vdW-DF2; 43, 42, 41 and 53% in RPBE; 4, 5, 35 and 24% in ωB97M-V.", "Energies are electronic ones, extrapolated to no smearing, with no zero-point, thermal or entropy terms and no spin–orbit coupling. They hold for this slab and coverage, and the slab's size wasn't varied for this case.", "These are differences between minima. No barrier was calculated, nor any decomposition of the ligands, and each gas is the one written molecule, though some would condense or form larger ones."], "doubts": ["Some of these results are doubtful; see the notes after them."], "values": [{"quantity": "energy to take up the last ligand from its acid", "definition": "[the surface with 1 dmae on its Zn atom and 1 H on its O atoms] + Hdmae → [the surface with 2 dmae on its Zn atom and 2 H on its O atoms]", "eV": {"r²SCAN+rVV10": -2.34, "HSE06-D3(BJ)": -2.26, "rev-vdW-DF2": -2.01, "RPBE": -0.6, "ωB97M-V": -2.42}, "agreement": "The 4 methods with dispersion agree on the sign, and span 0.41 eV, or 18% of r²SCAN+rVV10's value. RPBE, without dispersion, has the same sign as r²SCAN+rVV10."}, {"quantity": "energy for the atom to leave with its ligands", "definition": "[the surface with 2 dmae on its Zn atom and 2 H on its O atoms] → [the surface without its Zn atom and with 2 H in its place] + Zn(dmae)₂", "eV": {"r²SCAN+rVV10": 4.69, "HSE06-D3(BJ)": 4.65, "rev-vdW-DF2": 4.0, "RPBE": 1.49, "ωB97M-V": 4.83}, "agreement": "The 4 methods with dispersion agree on the sign, and span 0.83 eV, or 18% of r²SCAN+rVV10's value. RPBE, without dispersion, has the same sign as r²SCAN+rVV10."}, {"quantity": "energy of the whole removal from this site", "definition": "[the starting surface] + 2 Hdmae → [the surface without its Zn atom and with 2 H in its place] + Zn(dmae)₂", "eV": {"r²SCAN+rVV10": -0.24, "HSE06-D3(BJ)": -0.05, "rev-vdW-DF2": -0.28, "RPBE": -0.06, "ωB97M-V": -0.23}, "agreement": "The 4 methods with dispersion agree on the sign, and span 0.23 eV, or 96% of r²SCAN+rVV10's value. RPBE, without dispersion, has the same sign as r²SCAN+rVV10."}, {"quantity": "energy of the whole removal from the bulk crystal", "definition": "[one Zn atom's share of the bulk crystal] + 2 Hdmae → Zn(dmae)₂ + H₂O", "eV": {"r²SCAN+rVV10": 1.01, "HSE06-D3(BJ)": 1.11, "rev-vdW-DF2": 0.82, "RPBE": 0.7, "ωB97M-V": 1.03}, "agreement": "The 4 methods with dispersion agree on the sign, and span 0.29 eV, or 29% of r²SCAN+rVV10's value. RPBE, without dispersion, has the same sign as r²SCAN+rVV10."}], "notes": ["With 1 dmae, 1 of the surface's own O has changed site. That state's energy includes this, on which the methods can differ much.", "With 2 dmae, 1 of the surface's own O has changed site. That state's energy includes this, on which the methods can differ much."], "states": {"about": "All of these are r²SCAN+rVV10's, unless a key names another method. An atom's number is its place in the cell, and a bonded neighbour is any atom within about 1.3 times the sum of the covalent radii. A slab's gap and edges are those of the whole thin slab at its k-points, surface states and underside included, so they aren't the material's own. Where a molecule has no bound empty level, its LUMO is a state of its box. The dipole is the whole cell's, and is positive where its positive end is on top. Numbers differ from state to state. Positions are those of the reacting atom, its ligands and their bonded neighbours, or of the atoms around a vacancy, with the vacuum along +z.", "each": [{"state": "the starting surface", "formula": "Zn₆₄O₆₄", "bonded_neighbours_Å": {"Zn115": "O123 1.84, O107 1.91, O110 1.91"}, "bonds_that_tie_it_to_the_surface_Å": {"Zn115": [1.84, 1.91, 1.91]}, "bader_charges_e": {"Zn115": 1.25}, "gap_eV": {"r²SCAN+rVV10": 1.26, "HSE06-D3(BJ)": 2.55}, "band_edges_from_the_vacuum_eV": {"r²SCAN+rVV10": {"highest_filled": -5.91, "lowest_empty": -4.65}, "HSE06-D3(BJ)": {"highest_filled": -6.72, "lowest_empty": -4.17}}, "dipole_e_Å": -0.02, "positions_Å": "O107 -3.77 9.94 14.35; O110 -5.47 7.20 14.35; Zn115 -3.92 8.13 14.97; O123 -2.39 7.18 15.32"}, {"state": "the surface with 1 dmae on its Zn atom and 1 H on its O atoms", "formula": "Zn₆₄C₄H₁₁NO₆₅", "other_starts_relaxed_by_dft_lie_higher_by_eV": [0.2, 0.2, 0.25, 0.25], "bonded_neighbours_Å": {"Zn115": "O110 1.91, O107 1.91, O130 2.06, N133 2.04", "H129": "O123 0.96"}, "bonds_that_tie_it_to_the_surface_Å": {"Zn115": [1.91, 1.91]}, "ligands'_bonds_to_metal_atoms_Å": ["dmae: O130–Zn99 2.07, O130–Zn102 2.04, O130–Zn115 2.06, N133–Zn115 2.04"], "rise_from_its_starting_place_Å": 0.22, "bader_charges_e": {"Zn115": 1.28, "O130": -1.2, "N133": -1.08, "sum over the ligands": -0.55}, "gap_eV": {"r²SCAN+rVV10": 1.28, "HSE06-D3(BJ)": 2.57}, "dipole_e_Å": 0.74}, {"state": "the surface with 2 dmae on its Zn atom and 2 H on its O atoms", "formula": "Zn₆₄C₈H₂₂N₂O₆₆", "other_starts_relaxed_by_dft_lie_higher_by_eV": [0.03, 0.39, 0.87, 0.87, 0.9, 1.06], "bonded_neighbours_Å": {"Zn115": "O147 1.91, O107 1.94, O110 1.95, O129 2.07", "H145": "O128 1.00", "H146": "O124 0.96"}, "bonds_that_tie_it_to_the_surface_Å": {"Zn115": [1.94, 1.95]}, "ligands'_bonds_to_metal_atoms_Å": ["dmae: O129–Zn99 2.10, O129–Zn102 2.09, O129–Zn115 2.07, N132–Zn114 2.10", "dmae: O147–Zn115 1.91, N150–Zn116 2.12"], "rise_from_its_starting_place_Å": 0.31, "bader_charges_e": {"Zn115": 1.32, "O129": -1.2, "N132": -1.06, "O147": -1.24, "N150": -1.04, "sum over the ligands": -1.2}, "gap_eV": {"r²SCAN+rVV10": 1.31, "HSE06-D3(BJ)": 2.61}, "band_edges_from_the_vacuum_eV": {"r²SCAN+rVV10": {"highest_filled": -4.55, "lowest_empty": -3.25}, "HSE06-D3(BJ)": {"highest_filled": -5.42, "lowest_empty": -2.81}}, "dipole_e_Å": 1.0, "positions_Å": "Zn99 -1.02 8.32 14.42; Zn102 -2.74 5.38 14.40; O107 -3.73 9.96 14.31; O110 -5.46 7.22 14.36; Zn114 0.37 5.41 15.21; Zn115 -4.16 8.34 15.28; Zn116 -2.37 10.94 15.35; O124 -2.46 1.48 16.76; O128 -6.83 9.96 15.25; O129 -2.45 7.17 15.44; C130 -2.37 6.91 16.86; C131 -0.98 6.98 17.45; N132 -0.10 5.82 17.22; C133 1.21 6.08 17.84; C134 -0.65 4.58 17.79; H135 -2.86 5.95 17.06; H136 -2.96 7.67 17.39; H137 -1.10 7.11 18.54; H138 -0.47 7.87 17.07; H139 1.89 5.26 17.61; H140 1.64 7.00 17.43; H141 1.10 6.21 18.93; H142 0.04 3.76 17.59; H143 -0.80 4.68 18.87; H144 -1.61 4.34 17.33; H145 -6.31 9.70 16.07; H146 -3.24 1.96 17.08; O147 -5.01 9.02 16.86; C148 -4.63 9.64 18.04; C149 -4.16 11.09 17.92; N150 -2.78 11.34 17.39; C151 -1.77 10.62 18.18; C152 -2.52 12.79 17.54; H153 -5.50 9.70 18.70; H154 -3.88 9.06 18.60; H155 -4.84 11.66 17.28; H156 -4.19 11.52 18.93; H157 -1.89 9.55 18.05; H158 -0.78 10.88 17.82; H159 -1.87 10.87 19.24; H160 -3.23 13.36 16.95; H161 -2.60 13.08 18.60; H162 -1.50 13.01 17.21"}, {"state": "Hdmae", "formula": "C₄H₁₁NO", "bonded_neighbours_Å": {"H1": "O2 0.97"}, "bader_charges_e": {"H1": 0.57, "O2": -1.14, "N5": -1.05}}, {"state": "the surface without its Zn atom and with 2 H in its place", "formula": "Zn₆₃H₂O₆₄", "other_starts_relaxed_by_dft_lie_higher_by_eV": [0.09, 0.2], "bonded_neighbours_Å": {"H128": "O122 0.96", "H129": "O110 0.98", "O107": "Zn115 1.88, Zn104 1.93, Zn83 1.93", "O110": "H129 0.98, Zn117 1.96, Zn103 2.04, Zn86 2.06", "O122": "H128 0.96, Zn102 1.93, Zn99 1.94"}, "gap_eV": {"r²SCAN+rVV10": 1.29, "HSE06-D3(BJ)": 2.58}, "dipole_e_Å": 0.09, "positions_Å": "O107 -3.80 9.80 14.37; O110 -5.43 7.28 14.33; O122 -2.07 6.98 15.39; H128 -2.56 7.30 16.15; H129 -4.73 7.89 14.66"}, {"state": "Zn(dmae)₂", "formula": "ZnC₈H₂₀N₂O₂", "bonded_neighbours_Å": {"Zn1": "O2 1.86, O18 1.86, N5 2.16, N21 2.16"}, "bader_charges_e": {"Zn1": 1.23, "O2": -1.2, "N5": -1.08, "O18": -1.2, "N21": -1.08}, "homo_lumo_gap_eV": {"r²SCAN+rVV10": 4.56, "HSE06-D3(BJ)": 5.09}, "positions_Å": "Zn1 10.07 10.15 9.51; O2 11.20 10.72 10.88; C3 10.55 11.54 11.78; C4 9.09 11.10 11.99; N5 8.43 10.91 10.69; C6 7.25 10.06 10.78; C7 8.08 12.18 10.05; H8 10.56 12.60 11.47; H9 11.04 11.51 12.77; H10 8.53 11.82 12.61; H11 9.09 10.13 12.50; H12 6.87 9.87 9.77; H13 7.51 9.11 11.24; H14 6.45 10.52 11.37; H15 7.74 11.98 9.03; H16 7.30 12.71 10.61; H17 8.97 12.82 9.99; O18 9.45 10.16 7.76; C19 9.82 9.02 7.07; C20 9.83 7.78 7.98; N21 10.57 8.07 9.22; C22 10.22 7.16 10.31; C23 12.02 8.07 9.01; H24 10.82 9.13 6.60; H25 9.13 8.81 6.25; H26 10.24 6.90 7.47; H27 8.80 7.56 8.27; H28 10.72 7.49 11.22; H29 9.14 7.18 10.47; H30 10.52 6.13 10.09; H31 12.51 8.43 9.92; H32 12.39 7.06 8.77; H33 12.28 8.74 8.20"}, {"state": "H₂O", "formula": "H₂O", "bonded_neighbours_Å": {"H1": "O2 0.96"}, "bader_charges_e": {"H1": 0.57, "O2": -1.14}}]}, "notes_on_the_results": {"doubts": ["In the surface with 2 dmae on its Zn atom and 2 H on its O atoms the ligands come within 2.6 Å of their periodic images, so its energy is that of a crowded layer."]}, "run_times": ["r²SCAN+rVV10 relaxation in our DFT code, with the learned potential PET-MAD choosing the steps, 19 runs (128 to 162 atoms): 30 to 197 s each on 16 vCPUs (AMD EPYC, AMD EPYC 9755, Intel Xeon).", "r²SCAN+rVV10 single point in our DFT code, with a search for lower electronic states, 19 runs (128 to 162 atoms): 63 to 282 s each on 16 vCPUs (AMD EPYC, Intel Xeon).", "search for low forms with the learned potential PET-MAD and D3(BJ), 6 runs (129 to 162 atoms): 1,429 to 6,674 s each on 16 vCPUs (AMD EPYC, Intel Xeon).", "search for low forms with the learned potential PET-MAD and D3(BJ), 3 runs (128 to 129 atoms): 1,437 to 2,413 s each on 32 vCPUs (AMD EPYC).", "rev-vdW-DF2 single point in our DFT code, with a search for lower electronic states, 5 runs (128 to 162 atoms): 40 to 152 s each on 16 vCPUs (AMD EPYC).", "RPBE single point in our DFT code, with a search for lower electronic states, 5 runs (128 to 162 atoms): 31 to 144 s each on 16 vCPUs (AMD EPYC, Intel Xeon Platinum 8259CL).", "HSE06-D3(BJ) single point in our DFT code, with a search for lower electronic states, 2 runs (128 to 129 atoms): 13 to 17 s each on one H200.", "ωB97M-V single point in our DFT code, with a search for lower electronic states, 3 runs (128 to 162 atoms): 30 to 51 s each on one H100.", "HSE06-D3(BJ) single point in our DFT code, with a search for lower electronic states, 3 runs (129 to 162 atoms): 18 to 29 s each on one H100.", "search for a molecule's low forms with the learned potential OrbMol-v2, 3 runs (3 to 33 atoms): 8 to 119 s each on 8 vCPUs (AMD EPYC).", "r²SCAN+rVV10 relaxation of a molecule in our DFT code, with the learned potential OrbMol-v2 choosing the steps, 3 runs (3 to 33 atoms): 14 to 78 s each on 16 vCPUs (AMD EPYC).", "r²SCAN+rVV10 single point of a molecule in our DFT code, with a search for lower electronic states, 2 runs (3 to 17 atoms): 32 to 51 s each on 8 vCPUs (AMD EPYC).", "rev-vdW-DF2 single point of a molecule in our DFT code, with a search for lower electronic states, 2 runs (3 to 17 atoms): 18 to 31 s each on 8 vCPUs (AMD EPYC).", "RPBE single point of a molecule in our DFT code, with a search for lower electronic states, 2 runs (3 to 17 atoms): 11 to 18 s each on 8 vCPUs (AMD EPYC).", "HSE06-D3(BJ) single point of a molecule in our DFT code, with a search for lower electronic states (17 atoms): 17 s on one H200.", "ωB97M-V single point of a molecule in our DFT code, with a search for lower electronic states (17 atoms): 19 s on one H200.", "ωB97M-V single point in our DFT code, with a search for lower electronic states, 2 runs (129 atoms): 30 to 35 s each on one H200.", "r²SCAN+rVV10 single point of a molecule in our DFT code, with a search for lower electronic states (33 atoms): 47 s on 16 vCPUs (AMD EPYC).", "rev-vdW-DF2 single point of a molecule in our DFT code, with a search for lower electronic states (33 atoms): 30 s on 16 vCPUs (AMD EPYC).", "RPBE single point of a molecule in our DFT code, with a search for lower electronic states (33 atoms): 23 s on 16 vCPUs (AMD EPYC).", "HSE06-D3(BJ) single point of a molecule in our DFT code, with a search for lower electronic states (33 atoms): 108 s on 16 vCPUs (AMD EPYC).", "ωB97M-V single point of a molecule in our DFT code, with a search for lower electronic states (33 atoms): 164 s on 16 vCPUs (AMD EPYC).", "HSE06-D3(BJ) single point of a molecule in our DFT code, with a search for lower electronic states (3 atoms): 20 s on 8 vCPUs (AMD EPYC).", "ωB97M-V single point of a molecule in our DFT code, with a search for lower electronic states (3 atoms): 66 s on 8 vCPUs (AMD EPYC).", "r²SCAN+rVV10 single point of the bulk crystal in our DFT code, with a search for lower electronic states (4 atoms): 4 s on 16 vCPUs (AMD EPYC).", "rev-vdW-DF2 single point of the bulk crystal in our DFT code, with a search for lower electronic states (4 atoms): 4 s on 16 vCPUs (AMD EPYC).", "RPBE single point of the bulk crystal in our DFT code, with a search for lower electronic states (4 atoms): 4 s on 16 vCPUs (AMD EPYC).", "HSE06-D3(BJ) single point of the bulk crystal in our DFT code, with a search for lower electronic states (4 atoms): 14 s on one H200.", "ωB97M-V single point of the bulk crystal in our DFT code, with a search for lower electronic states (4 atoms): 14 s on one H100."]}